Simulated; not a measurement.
{"formula": "Mg2Pd2Si3", "space_group": "C2/m", "property": "Bader charges", "method": {"name": "r²SCAN, with Bader's analysis of the density", "program": "our DFT code", "known_error": "In our tests on over 100 crystals, our DFT code's and VASP's mean charges of an element differed by 0.01 e in the median, and by about 0.3 e at most, in perchlorates, where our DFT code's match a calculation with all the electrons."}, "notes": ["Sites are numbered by element in the order of the structure's list, and are given only where an element's atoms differ by 0.05 e or more.", "A Bader charge is not an oxidation state: in a salt it's usually smaller, and in an alloy it also counts how the atoms share the space.", "Our own script averages the atoms' charges, and gives any maximum of the density on a bond between two like atoms of a non-metal or metalloid to those atoms.", "Electrons between the atoms, as in an electride, count as an atom's unless the density has a maximum there."], "structure": {"cell": {"a": 9.49, "b": 4.05, "c": 6.391, "beta": 115.25}, "sites": [["Mg", "4i", 0.3402, 0, 0.2042], ["Pd", "4i", 0.3669, 0, 0.7752], ["Si", "2a", 0, 0, 0], ["Si", "4i", 0.1083, 0, 0.4492]], "relaxed_in": "r²SCAN", "starting_structure": "a calculated one from the Alexandria database"}, "values": {"mean_charges_e": {"Mg": 1.62, "Pd": -1.4, "Si": -0.15}, "charges_of_unlike_sites_e": {"Si1": -0.2, "Si2": -0.12}, "mean_basin_volumes_Å3": {"Mg": 6.1, "Pd": 22.6, "Si": 17.9}}, "ground_state": {"method": "r²SCAN", "program": "our DFT code", "energy_above_hull_meV_per_atom": 108, "magnetic_order": "none"}, "run_times": {"this_property": ["Our DFT code, r²SCAN single point with Bader charges (7 atoms, 800 k-points): 31 s on 4 vCPUs (AMD EPYC)."]}}